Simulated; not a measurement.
{"formula": "CsCl", "space_group": "Pm-3m", "property": "the elastic constants, and the bulk, shear and Young's moduli", "method": {"name": "small strains, starting from the crystal as relaxed in vdW-DF-cx", "program": "VASP 6.6.1", "run_in": "vdW-DF-cx", "as_run": ["VASP strained the relaxed crystal, in vdW-DF-cx."], "in_general": "The cell is strained slightly along each independent direction, its atoms are relaxed, and the elastic constants are read from the stresses, in the ground state's own method and magnetic order. The moduli are Hill's means for a dense polycrystal at 0 K. They say how a perfect crystal gives at first, and nothing of when it yields or breaks. Our DFT code, VASP or ABINIT gives the forces and stresses, and our own scripts fit the constants to them. Outside our DFT code they also relax the atoms, and they correct VASP's stress for its cutoff."}, "notes": ["VASP strained the relaxed crystal, in vdW-DF-cx."], "values": {"bulk_modulus_in_GPa": 18, "shear_modulus_in_GPa": 12, "Young's_modulus_in_GPa": 29}, "structure": {"cell": {"a": 4.08}, "sites": [["Cs", "1a", 0, 0, 0], ["Cl", "1b", 0.5, 0.5, 0.5]], "relaxed_in": "vdW-DF-cx", "starting_structure": "a measured one from the Crystallography Open Database"}, "notes_on_the_results": {"notes": ["Elastic constants in GPa (atoms relaxed under strains of about 1%): C₁₁ = 37.6, C₁₂ = 8.6, C₄₄ = 10.5.", "A polycrystal, by Hill's mean: bulk modulus 18.2 GPa, shear modulus 12.0 GPa, Young's modulus 29.5 GPa, Poisson's ratio 0.23."]}, "run_times": {"this_calculation": ["The learned potential PET-OMat, finite-difference Hessian to precondition DFT's relaxation, 2 runs (2 atoms): 1 s each on 4 vCPUs (AMD EPYC).", "VASP, vdW-DF-cx relaxation in a fixed cell for the elastic constants, 2 runs (2 atoms, 256 k-points, 1 step): 18 to 19 s each on 16 vCPUs (AMD EPYC).", "Together these used 10 vCPU-minutes."]}}